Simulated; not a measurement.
{"formula": "Ta3WMn4", "space_group": "Pmmm", "property": "optical response and colour of a metal", "method": {"name": "r²SCAN", "program": "dft", "known_error": "In our tests on 21 metals, its reflectance near 633 nm missed the measured one by 4 percentage points in the median, but by 19 to 28 in copper, TiN and AuAl₂, and in an earlier test by 38 in VN."}, "notes": ["The spectrum is that of independent particles, without local fields or spin–orbit coupling. The free electrons' damping isn't calculated, but taken as 0.1 eV. The transitions between bands are smeared by 0.1 eV, and their lifetimes, which would smooth peaks and dips, are left out.", "A reflectance is a flat surface's at normal incidence, and the colour is that of its mirror reflection in daylight. They and ε are means over polarisations. The film is free-standing and has that mean ε, and the sunlight is AM1.5G. The sphere is far smaller than the wavelength, and a value for a range is a mean over photon energy.", "The lowest plasmon is taken as the first energy at which ε₁ rises through zero with an ε₂ under 2, or under 5 if that zero is sharp. The strongest peak of energy loss can lie far higher. Over 8 eV ε₁ often grazes zero, so the plasmon can be many eV wide, and another zero could have counted. Its energy hasn't been tested against measurement."], "structure": {"cell": {"a": 3.027, "b": 4.284, "c": 8.562}, "sites": [["Ta", "1a", 0, 0, 0], ["Ta", "2r", 0, 0.5, 0.2517], ["W", "1c", 0, 0, 0.5], ["Mn", "1f", 0.5, 0.5, 0], ["Mn", "1h", 0.5, 0.5, 0.5], ["Mn", "2s", 0.5, 0, 0.2554]], "relaxed_in": "r²SCAN", "starting_structure": "a calculated one from the Alexandria database"}, "values": {"unscreened_plasma_energy_of_free_electrons_eV": 4.3, "least_unscreened_plasma_energy_over_polarisations_eV": 3.72, "polarisation_of_plasmon_and_onset": "along a", "lowest_plasmon_eV": 22.92, "interband_onset_eV": null, "reflectance_percent": {"450 nm": 59, "550 nm": 61, "633 nm": 58, "650 nm": 58}, "permittivity_at_633_nm": {"ε1": 20, "ε2": 35}, "interband_ε2": {"0.5 eV": 15, "0.75 eV": 12, "1 eV": 17, "1.25 eV": 22, "1.5 eV": 30, "2 eV": 36, "3 eV": 29, "5 eV": 17}, "colour_CIELAB": {"L*": 82, "a*": -2, "b*": 1, "C*": 2}, "sunlight_absorbed_by_an_opaque_piece_percent": 43, "daylight_through_a_10_nm_film_percent": 10, "width_of_hyperbolic_range_eV": 0.0, "absorption_of_a_small_sphere_in_water_um2_per_um3": {"400 to 700 nm": 7.0, "700 to 1350 nm": 2.4}, "mean_interband_ε2_from_800_to_2500_nm": 18}, "ground_state": {"method": "r²SCAN", "program": "dft", "energy_above_hull_meV_per_atom": 74, "magnetic_order": "none"}, "notes_on_the_results": {"notes": ["The free electrons' plasma energy is 4.30 eV (4.6 along a, 4.5 along b and 3.7 along c). The plasmon is given for light polarised along a, where the crystal conducts best. That polarisation's ε₁ first rises through zero at 0.73 eV, but with an ε₂ of 17 that is too damped to count as a plasmon. The lowest zero that is sharp, or has little loss, is the plasmon at 22.92 eV.", "Up to 8 eV, the mean ε₂ of the transitions between bands has a local peak of 40 at 2.2 eV. For light polarised along a, the ε₂ of the transitions between bands is already over 1 at 0.3 eV, the lowest energy that is looked at, so no onset is given. A clear window, in which it stays under 1 just above the plasmon, is looked for only where the plasmon lies under 5 eV.", "Between 0.5 and 5 eV, a small sphere of it in water absorbs with its most prominent peak at 0.70 eV, where its cross-section for each volume is 4.3 μm² per μm³ and ε is −2.1 + 17i for the polarisation that absorbs most. By 5 eV that cross-section has risen further, to 31. The sphere's plasmon needs ε₁ near −3.5 and a small ε₂.", "From 4.01 eV to 4.25 eV, ε₁ is negative for one polarisation and positive for another. But to count as hyperbolic it has to be larger in size than ε₂ in both, and no such range is 0.05 eV wide. Within that stretch it comes nearest at 4.14 eV, where ε is 0.94 + 18i along a, −0.81 + 19i along b and −1.0 + 19i along c."]}, "run_times": {"this_property": ["r²SCAN single point with independent-particle optics (8 atoms, 528 k-points, 264-point k-mesh for the optics, 135 bands, k·p interpolation between the k-points): 2.0 min on 4 vCPUs (Intel Xeon)."]}}